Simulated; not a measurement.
{"formula": "Ni8In", "space_group": "I4/mmm", "property": "relaxed structure and formation energy", "method": {"name": "r²SCAN", "program": "dft", "known_error": "On magnetic metals in our tests, it missed measured formation enthalpies by 0.08 eV per atom and volumes by 2% on average. Its competing phases and elements may have used any of our builds. Put on one zero, their energies agreed within 0.13 meV per atom in nine of ten, but about one magnetic run in fifty ended in another state."}, "notes": ["A learned potential took the relaxation's first steps, and DFT finished it. No distortion of lower symmetry was looked for, except any that an order of spins or orbitals brings, so the crystal may be unstable against one.", "The hull is built from a list of measured and predicted phases of these elements, in the same method. Most of those were relaxed by a learned potential and then loosely by DFT, which in a few left the potential's cell as it was.", "In our tests the cohesive energies of 22 transition metals missed by 0.4 eV per atom on average, and a compound carries its elements' errors in proportion.", "The states at the Fermi level are averaged over about 0.1 eV.", "A label such as Ni1 counts that element's sites, in the structure's order.", "The formation energy is relative to ferromagnetic fcc Ni and tetragonal In.", "Our list of phases has no other structure of this formula, so none was compared.", "r²SCAN can give a metal moments that are too large, or that the real one lacks, and can choose the wrong order."], "structure": {"cell": {"a": 7.595, "c": 3.577}, "sites": [["Ni", "8h", 0.3248, 0.3248, 0], ["Ni", "8i", 0.3414, 0, 0], ["In", "2a", 0, 0, 0]], "relaxed_in": "r²SCAN", "before_relaxation": {"source": "a calculated one from the Open Quantum Materials Database", "space_group": "I4/mmm", "cell": {"a": 7.647, "c": 3.605}, "sites": [["Ni", "8h", 0.3247, 0.3247, 0], ["Ni", "8i", 0.3414, 0, 0], ["In", "2a", 0, 0, 0]]}}, "values": {"formation_energy_eV_per_atom": 0.02, "energy_above_hull_meV_per_atom": 69, "cohesive_energy_eV_per_atom": 4.38, "band_gap_eV": 0.0, "states_at_fermi_level_per_eV_per_atom": 1.11, "unenhanced_sommerfeld_coefficient_mJ_per_K2_per_mol_of_atoms": 2.61, "density_g_per_cm3": 9.4, "volume_Å3_per_atom": 11.46, "magnetic_order": "ferromagnetic", "kind_of_order_is_decided_in_this_method": true, "net_moment_μB_per_formula_unit": 4.4, "dimensions_of_bonding": 3, "is_polar": false, "nearest_neighbours_Å": {"Ni–Ni": 2.4, "Ni–In": 2.59}, "neighbours": {"Ni1": "10 Ni at 2.40 to 2.66 Å and 2 In at 2.60 Å [cuboctahedron]", "Ni2": "11 Ni (1 at 2.41, 6 at 2.47 and 4 at 2.56 Å) and 1 In at 2.59 Å [cuboctahedron]", "In": "12 Ni (4 at 2.59 and 8 at 2.60 Å) [cuboctahedron]"}, "shortest_distances_of_other_pairs_Å": {"In–In": 3.58}, "lowest_mixture_of_other_formulas": [{"formula": "Ni", "share_of_atoms": 0.778}, {"formula": "NiIn", "space_group": "P6/mmm", "share_of_atoms": 0.222, "formation_energy_eV_per_atom": -0.222, "structure_is_from": "the Materials Project"}], "energy_above_that_mixture_meV_per_atom": 69}, "notes_on_the_results": {"notes": ["The relaxed crystal is itself among the listed phases, one from OQMD."]}, "run_times": {"relaxation_and_ground_state": ["The learned potential PET-OMat, first guess at the structure, which DFT may not use (9 atoms): 8 s on 4 vCPUs (Intel Xeon).", "r²SCAN single point, 6 runs: from 6 s (9 atoms, 81 k-points, spin-polarised) to 31 s (18 atoms, 160 k-points, spin-polarised, light settings) on 4 vCPUs, summing to 1.7 min.", "r²SCAN single point, 5 runs (spin-polarised): from 12 s (18 atoms, 160 k-points, light settings) to 35 s (18 atoms, 448 k-points) on 16 vCPUs (Intel Xeon), summing to 1.8 min.", "r²SCAN relaxation, 3 runs (spin-polarised): from 15 s (9 atoms, 375 k-points, 5 steps) to 38 s (18 atoms, 192 k-points, 5 steps) on 16 vCPUs (Intel Xeon), summing to 72 s.", "r²SCAN single point, 4 runs (9 atoms, 320 k-points, spin-polarised, light settings): 47 s to 6.0 min each on 4 vCPUs, summing to 17 min.", "r²SCAN single point with band energies (9 atoms, 1,029 k-points, bands at 229 k-points, spin-polarised): 32 s on 16 vCPUs (Intel Xeon).", "Together these used 2.2 vCPU-hours."]}}